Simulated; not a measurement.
{"formula": "Tl2SnCl5F", "space_group": "I4mm", "property": "band gap", "method": {"name": "HSE06, without phonons or spin–orbit coupling, but for the values that name the coupling", "program": "dft", "known_error": "In our tests on 150 semiconductors to which it gave 1 to 4 eV, HSE06 missed the measured gap by 0.3 eV on average, and was up to about 1 eV too narrow in ionic ones."}, "notes": ["The change that spin–orbit coupling makes to the gap is from HSE06 made self-consistent with it.", "In our tests on five halides of Tl or Pb, HSE06's gap with the coupling was 0.4 to 1.0 eV narrower than the measured one.", "Coordinates of k are in the reciprocal axes of the conventional cell."], "values": {"band_gap_eV": 3.7, "gap_type": "indirect", "valence_top_at": "zone-boundary point k = (0, 0, 1)", "conduction_bottom_at": "Γ", "least_direct_gap_eV": 4.19, "least_direct_gap_at": "Γ", "band_gap_with_spin_orbit_eV": 3.7, "least_direct_gap_with_spin_orbit_eV": 4.19}, "structure": {"cell": {"a": 6.979, "c": 9.506}, "sites": [["Tl", "4b", 0, 0.5, 0], ["Sn", "2a", 0, 0, 0.2469], ["Cl", "2a", 0, 0, 0.5015], ["Cl", "8c", 0.2473, 0.2473, 0.2472], ["F", "2a", 0, 0, 0.04]], "relaxed_in": "r²SCAN+rVV10", "starting_structure": "a calculated one from the Alexandria database"}, "ground_state": {"method": "r²SCAN+rVV10", "program": "dft", "energy_above_hull_meV_per_atom": 20, "band_gap_eV": 3.06, "band_gap_with_spin_orbit_eV": 3.05, "magnetic_order": "none"}, "run_times": {"this_property": ["HSE06 single point with band energies (9 atoms, 3×3×3 k-mesh, bands at 4 k-points): 31 s on 16 vCPUs (Intel Xeon).", "HSE06 single point (9 atoms, 16 k-points): 13 s on 16 vCPUs (Intel Xeon).", "HSE06+SOC single point (9 atoms, 16 k-points): 45 s on 16 vCPUs (Intel Xeon).", "Together these used 24 vCPU-minutes."]}}